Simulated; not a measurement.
{"property": "adsorption energy", "adsorbate": "InMe3", "adsorbate_name": "trimethylindium", "adsorbate_formula": "C3H9In", "surface": "bare α-Al₂O₃(1-102)", "series": ["Adsorption of the compounds MMe3 on bare α-Al₂O₃(1-102), changing the central atom M", "Adsorption of InMe3 on bare Al₂O₃, changing its form and face", "Adsorption of InMe3 on α-Al₂O₃(1-102), changing how the surface is ended"], "definition": "The energy of the slab with one adsorbate, less those of the relaxed clean slab and the free adsorbate, so that a negative one means binding. It has no zero-point, thermal or spin–orbit term.", "method": "Plane-wave PAW DFT, with a dipole correction and Gaussian smearing of 0.01 eV, extrapolated to none. r²SCAN+rVV10 relaxed the slabs at a cutoff of 570 eV with the Γ point. rev-vdW-DF2, RPBE-D3, HSE06-D3 and ωB97M-V are self-consistent single points on those structures, at 510 eV (570 for ωB97M-V). D3 is the dftd3 library's, with zero damping for RPBE and Becke–Johnson damping for HSE06. The free adsorbate is in a box, at Γ, relaxed from a conformer that the learned potential OrbMol chose. The DFT code's cutoffs are the middle of a smooth edge, and its single points have its search for lower electronic states. The slab's runs have no spin, and that with the adsorbate was tested for a magnetic state.", "slab": "The slab was cut from the bulk crystal, with 3 layers of five planes, of which the lowest is held. Its back is bare and relaxed. Its cell has 90 O and 60 Al, and one adsorbate on one side, which is 0.82 per nm².", "search": "The learned potential PET-MAD with D3 and another learned potential proposed poses from 240 starts and 48 further moves. DFT took a few steps in 10 trials, and went on to relax 4. The search was for the whole molecule, and didn't look for its reactions, whose products may lie much lower. Starts were put in contact, so a barrier may lie between the gas and a structure here.", "known_errors": "Against 25 measured energies of small molecules on bare MgO, TiO₂ and ZnO, r²SCAN+rVV10 passed our check. It missed them by 0.12 eV on average (20% of their mean), always binding too strongly, and changes between like cases by 0.08 eV (23%). The other methods' errors in the energies were 9% in rev-vdW-DF2, 17% in RPBE-D3, 24% in HSE06-D3 and 19% in ωB97M-V. None of those adsorbates had In, so this case counts as unchecked. In 76 adsorptions of molecules on silicon and, less often, its oxide and nitride, mostly weak ones, the mean differences from our values corrected to CCSD(T) were 8% (0.05 eV) for r²SCAN+rVV10, 10% for rev-vdW-DF2, 12% for ωB97M-V, 15% for RPBE-D3 and 17% for HSE06-D3. In 70 random cases, two searches that were at least as thorough as this one differed by over 0.05 eV in five (by up to 1.2 eV, or about 50%), and in a sixth only one of them found a minimum with the molecule whole. So a lower structure is missed in a few per cent or more. In 25 cases, 1.3 to 2 times the area moved the energy by 0.02 eV on average (1%), and 0.19 at most. In 27 cases on nine crystalline faces, a slab half as thick again moved it by 0.01 eV on average (1%) and 0.08 at most, but on rutile TiO₂(110) the thickness moved it by up to 0.3 eV (12%).", "adsorption_energy_eV": {"r²SCAN+rVV10": -1.84, "rev-vdW-DF2": -1.49, "RPBE-D3": -1.4, "HSE06-D3": -1.93, "ωB97M-V": -1.84}, "agreement": "The 5 functionals agree on the sign. They span 0.53 eV, or 29% of r²SCAN+rVV10's value.", "log10_of_the_desorption_rate_per_s": {"about": "Only an estimate, which takes the binding energy for the barrier. Its prefactor of 1e16 per second is assumed, and could be off by two or three powers of ten. Each 0.1 eV of error in the energy is about another, and r²SCAN+rVV10 mostly binds too strongly, so the true rate is probably higher, and may lie outside the range. A reaction may come first.", "150 °C": {"r²SCAN+rVV10": -6, "range_over_the_functionals": [-7, -1]}, "300 °C": {"r²SCAN+rVV10": 0, "range_over_the_functionals": [-1, 4]}}, "in_r²SCAN+rVV10": {"geometry": {"about": "A bond here is a distance within 0.4 Å of the sum of two covalent radii, or 0.3 Å with H.", "binding": "Its In is bonded to 1 O of the surface; 1 of its C is bonded to 1 Al of the surface.", "bonds_to_the_surface": {"adsorbate In (which had bonds to 3 C) to surface O (which had bonds to 3 Al)": {"ang": [2.16], "bond_index_ICOBI": [0.38]}, "adsorbate C (which had bonds to 3 H and 1 In) to surface Al (which had bonds to 5 O)": {"ang": [2.13], "bond_index_ICOBI": [0.46]}}, "height_of_its_lowest_C_over_the_outermost_O_ang": 1.84, "its_most_changed_bonds_free_and_adsorbed_ang": {"In–C": [[2.169, 2.409], [2.169, 2.151], [2.169, 2.155]], "C–H": [[1.089, 1.1], [1.092, 1.102], [1.09, 1.097], [1.089, 1.093]]}, "angles_free_and_adsorbed_deg": {"at its bonded In": [[119.3, 120.0, 120.7], [97.2, 110.8, 139.9]]}, "largest_move_in_the_slab_but_for_H_ang": {"Al": 0.28}, "shortest_distance_to_its_periodic_images_ang": 5.54}, "parts_of_the_energy_eV": {"straining_the_slab": 0.65, "straining_the_adsorbate": 1.03, "between_its_periodic_images_without_the_slab": 0.0, "joining_the_two_in_those_shapes": -3.52}, "rVV10's_term_within_the_whole_eV": -0.49, "bader_charges_e": {"net_on_the_adsorbate's_atoms": -0.06, "at_its_closest_bonds_before_and_after": {"adsorbate In (which had bonds to 3 C)": [1.23, 1.39], "surface O (which had bonds to 3 Al)": [-1.7, -1.65], "adsorbate C (which had bonds to 3 H and 1 In)": [-0.38, -0.72], "surface Al (which had bonds to 5 O)": [2.58, 2.57]}}, "dipole_of_the_free_adsorbate_debye": 0.01, "shift_of_the_vacuum_level_on_adsorption_eV": -0.41, "other_relaxed_structures": [{"binding": "Its In is bonded to 1 Al and 1 O of the surface; 1 of its C is bonded to 1 Al of the surface.", "closest_bonds": ["adsorbate In (which had bonds to 3 C) to surface O (which had bonds to 3 Al), 2.24 Å", "adsorbate C (which had bonds to 3 H and 1 In) to surface Al (which had bonds to 5 O), 2.15 Å"], "energy_from_the_same_zero_eV": -1.81}], "structure": {"about": "In Å, from the slab's nearest atom, with z along the outward normal.", "cell_ang": [[10.798, 0.0, 0.0], [0.674, 11.272, 0.0], [0.0, 0.0, 30.0]], "adsorbate": ["In -0.75 -1.76 2.26", "C 1.02 -2.66 3.08", "H 1.05 -2.65 4.17", "H 1.88 -2.11 2.70", "H 1.09 -3.70 2.76", "C -2.88 -1.72 2.58", "H -3.05 -1.68 3.66", "H -3.42 -2.59 2.20", "H -3.34 -0.81 2.17", "C -0.45 0.62 1.99", "H -0.19 0.42 3.04", "H 0.31 1.38 1.76", "H -1.43 1.10 1.99"], "nearest_atoms_of_the_slab": ["Al 0.00 0.00 0.00", "O -0.18 -1.92 0.19", "O -2.46 2.25 0.14", "Al -3.53 -1.11 -0.22", "O -4.89 -2.28 0.14", "O -4.41 0.39 0.15", "O 1.78 -0.04 0.14", "O -0.23 1.73 -0.79", "O 2.21 2.63 0.15", "O -2.63 -2.80 -0.75", "Al 0.70 -3.41 -0.30", "O -1.89 -0.32 -0.73", "Al -1.10 3.41 -0.27", "O -0.68 -4.52 0.16", "Al -2.41 -4.61 -0.27", "Al 3.10 1.14 -0.27", "O 2.29 -2.57 -0.78", "Al -2.00 1.37 -1.53", "Al 1.26 2.53 -1.55", "Al -4.17 2.15 -0.27", "Al 4.19 -2.35 -0.28", "O 0.55 4.21 -0.77", "Al -1.15 -1.92 -1.53", "O -4.32 -4.81 -0.78", "O 1.54 -5.07 -0.79", "O 3.96 -4.12 0.14"]}}, "orbital_levels_from_the_vacuum_eV": {"about": "A thin slab's edges differ from a thick crystal's, and may be those of either face. An empty level within 1.2 eV of the vacuum is left out.", "r²SCAN+rVV10": {"clean_slab_over_the_whole_zone": {"highest_filled": -6.55, "lowest_empty": -1.76}, "free_adsorbate": {"highest_filled": -6.04, "lowest_empty": -1.29}, "with_the_adsorbate_on_the_mesh": {"highest_filled": -6.16, "lowest_empty": -1.4, "shares_of_those_on_the_adsorbate": [0.01, 0.25]}}, "HSE06": {"clean_slab_over_the_whole_zone": {"highest_filled": -7.35, "lowest_empty": -1.57}, "free_adsorbate": {"highest_filled": -6.61, "lowest_empty": -1.21}, "with_the_adsorbate_on_the_mesh": {"highest_filled": -6.94, "lowest_empty": -1.23, "shares_of_those_on_the_adsorbate": [0.46, 0.34]}}}, "runs_below": "They are those on the slab with its adsorbate, and any that ran out of memory. The references' had like inputs, and are left out with their warnings. The first steps were stopped after six on purpose, which the DFT code can call a failure.", "run_times": ["relaxations with a learned potential, and not DFT (163 atoms): 49 s on one shared H100.", "search for poses with the learned potential PET-MAD-S 1.6.0 and D3 (163 atoms): 1,463 s on 16 vCPUs (AMD EPYC).", "r²SCAN+rVV10 first steps from several poses in the DFT code, 3 runs (163 atoms): 149 to 318 s each on 8 vCPUs (AMD EPYC).", "r²SCAN+rVV10 relaxation, 4 runs (163 atoms): 30 to 492 s each on 8 vCPUs (AMD EPYC, Intel Xeon).", "r²SCAN+rVV10 single point, 2 runs (163 atoms): 138 to 238 s each on 8 vCPUs (AMD EPYC).", "rev-vdW-DF2 and RPBE single points (163 atoms): 35 s on 8 vCPUs (AMD EPYC).", "HSE06 single point (163 atoms): 403 s on 8 vCPUs (Intel Xeon).", "ωB97M-V single point (163 atoms): 2,253 s on 8 vCPUs (Intel Xeon)."]}